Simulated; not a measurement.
{"film": "amorphous In–Ga oxide (In:Ga = 1:5)", "defect": "one added H", "method": "Plane-wave PAW DFT in VASP 6.6.1, with the potentials In_d, Ga_d_GW, Zn, O and H, at 450 eV, in a periodic amorphous cell of about 72 metal atoms, made self-consistent at the one k-point (¼, ¼, ¼). Each run begins with a rough one in PBEsol, which in a charged cell gives a BRMIX warning, as it starts from neutral atoms. Every run is a single point at a structure that r²SCAN relaxed in our DFT code, in a cell that a learned potential had quenched. A defect's structure is a minimum from a search about one site. It needn't be the lowest there, nor its charge the stable one. The cell has one defect for about 100 O, and a uniform background cancels any charge. Its O are matched to the perfect film's by the least movement, which also names any vacant site, and a distance from the defect is from the nearest of that site and its H. r²SCAN and LAK are meta-GGAs, and HSE06 is a screened hybrid. A quadrupole coupling, as NMR sees it, is C_Q = eQV_zz/h, where V_zz is the largest principal value in size of the electric field gradient at the nucleus, with the atoms at rest and no spin. η is that tensor's asymmetry, from 0 to 1, and near 1 the sign of C_Q means little. Q is 2.85783 for ²H, −25.58 for ¹⁷O, 772 for ¹¹⁵In, 107 for ⁷¹Ga and 122 for ⁶⁷Zn, in mb (Pyykkö, Mol. Phys. 116, 1328, 2018), the last good to 8%. The cores are frozen, so their polarisation is left out. The atoms described are any H, any hydroxyl's O, the nearest metal to any H on metal and, where electrons are trapped, the nearby metal or pair of metals whose spheres gain most s electrons in r²SCAN. Beside an H, those must also match the metals that hold the electrons in our DFT code. If that leaves no O or no metal, the most changed one is added, which is that within 4 Å whose 1s level the defect moves most, up or down. In, Ga and Zn count as bonded to O within 2.65, 2.35 and 2.5 Å, and to H within 2.45, 2.2 and 2.25, and H to O within 1.3.", "film's_making": "The film is modelled by 8 cubic, periodic and stoichiometric cells of 180 atoms, with no surface and no hydrogen of their own. A learned potential cooled each from a melt, at 10 K/ps from 1,900 to 700 K, at no pressure. r²SCAN relaxed the cells to zero pressure, though a cube keeps a shear stress of about 1 GPa, and aged them: it put a vacancy (neutral, and +2) or a proton at each O, or a hydride beside each metal atom, relaxed, undid that and relaxed again, and kept any form that was over 0.04 eV lower with no O–O or metal–metal bond. A wider search can still find lower ones. A sputtered or ALD film isn't made so, and its structure may differ.", "known_errors": "Against PySCF's r²SCAN with all electrons in 11 small molecules, the gradients at In, Ga and Zn were on average 10 to 12% too small with the usual potentials, and 2 to 4% with semicore ones, which free the next s and p shells. With either they were about 4% too small at O, and 3% too large at H. In four cells of amorphous InGaZnO₄, semicore potentials raised In's by 10%, Ga's by 9% and Zn's by 4%. No value here is corrected for that. In five defects' cells with the usual potentials, a cutoff of 600 eV or four k-points moved an element's in r²SCAN by under 1% on average. No larger cell was tried, and no second code has repeated a film.", "lab_check": "Against seven measured couplings of Zn, Ga and O in crystalline oxides and hydroxides, r²SCAN's median miss was 20%, which misses our bar of 15%, LAK's 20% and HSE06's 18%. r²SCAN's were 20 to 26% too small at three Ga, 43% at the one Zn, and up to 17% too large at three O. With semicore potentials, which we tried afterwards, its median miss was 18%. We found none at In or H, or in a film.", "series": "Quadrupole couplings: added H atoms in amorphous In–Ga oxide (In:Ga = 1:5)", "cell": {"name": "cell 2, site 125", "atoms_with_no_defect": "In12 Ga60 O108", "side_Å": 12.98, "film's_density_g/cm³": 5.5}, "charge": "−1", "hydrogen_is": "H on metal", "atoms_within_4_Å_of_the_defect_or_described_below,_by_their_numbers_in_this_cell,_xyz_in_Å": "H 180: 0.00 0.00 0.00; Ga 35: 1.31 -1.14 -0.17; In 1: -1.75 -0.83 0.27; O 112: 0.24 -1.69 -1.72; O 135: -0.61 -1.85 1.70; O 96: 1.96 -0.93 1.70; O 118: -1.54 2.47 0.30; O 125: 2.67 -0.45 -1.17; O 127: 2.37 1.64 0.92; O 144: -1.09 0.93 -2.70; O 153: -2.97 0.63 -0.56; Ga 29: -1.13 -0.88 -2.76; O 106: -2.25 0.13 2.27; Ga 51: 1.92 0.71 2.48; Ga 68: -2.03 2.02 -1.48; O 168: 0.19 0.78 3.26; O 163: 1.68 -2.94 0.32; Ga 52: -2.05 1.98 2.01; O 122: -2.49 -1.72 -1.77; Ga 71: 1.15 -2.60 2.21; Ga 16: -0.95 -0.84 3.52; Ga 48: 3.78 0.79 -0.39", "about_this_form": ["This form came from a search for H on metal, which usually isn't the lowest at this charge: in r²SCAN a hydroxyl beside a metal–metal bond is often lower.", "The film doesn't go back once this defect is undone, so its changes include a lasting rearrangement."], "nuclei": [{"nucleus": "²H of atom 180", "is": "an H on metal", "neighbours_(and_how_many_O_each_metal_has)": "Ga at 1.74 Å (4 O), In at 1.95 Å (5 O); nearest O at 2.43 and 2.58 Å", "C_Q_MHz": {"r²SCAN": 0.045, "LAK": 0.047, "HSE06": 0.047}, "η": {"r²SCAN": 0.52, "LAK": 0.5, "HSE06": 0.51}}, {"nucleus": "¹⁷O of atom 96", "is": "the most changed O within 4 Å", "neighbours_(and_how_many_O_each_metal_has)": "Ga at 1.82 Å (4 O), Ga at 1.93 Å (6 O), Ga at 1.98 Å (4 O)", "from_the_defect_Å": 2.76, "in_the_perfect_film": "Ga at 1.84 Å (4 O), Ga at 1.87 Å (4 O), Ga at 1.95 Å (6 O)", "moved_from_there_Å": 0.07, "in_the_perfect_film_in_r²SCAN": {"C_Q_MHz": 4.99, "η": 0.13}, "C_Q_MHz": {"r²SCAN": 4.85, "LAK": 4.53, "HSE06": 4.99}, "η": {"r²SCAN": 0.29, "LAK": 0.29, "HSE06": 0.32}}, {"nucleus": "⁷¹Ga of atom 35", "is": "the nearest metal to an H on metal", "neighbours": "O at 1.82, 1.90, 1.97 and 1.98 Å; H at 1.74 Å; nearest metal Ga at 2.79 Å", "from_the_defect_Å": 1.74, "in_the_perfect_film": "O at 1.80, 1.84, 1.86 and 1.87 Å; nearest metal Ga at 2.76 Å", "moved_from_there_Å": 0.25, "in_the_perfect_film_in_r²SCAN": {"C_Q_MHz": 17.8, "η": 0.73}, "C_Q_MHz": {"r²SCAN": -6.3, "LAK": -6.3, "HSE06": -6.7}, "η": {"r²SCAN": 0.48, "LAK": 0.52, "HSE06": 0.5}}], "other_atoms_within_4_Å": {"columns": "the atom (and its neighbours), its distance from the defect in Å, C_Q in MHz in the perfect film in r²SCAN, the same here in r²SCAN, LAK and HSE06, and η here in r²SCAN", "rows": ["In 1 (5 O and 1 H, was 6 O) 1.95 242 -270 -269 -284 0.79", "O 112 (Ga3, was InGa2) 2.43 5.43 4.84 4.52 5.01 0.07", "O 135 (InGa3) 2.59 1.59 1.63 1.53 1.67 0.97", "O 118 (Ga3) 2.92 4.53 4.66 4.22 4.91 0.73", "O 125 (Ga3) 2.95 4.80 4.86 4.46 5.08 0.16", "O 127 (Ga3) 3.02 4.86 5.14 4.75 5.36 0.64", "O 144 (Ga3) 3.06 3.64 3.96 -3.71 4.11 0.99", "O 153 (In2Ga) 3.09 5.41 5.38 4.99 5.58 0.21", "Ga 29 (4 O) 3.11 18.6 19.0 19.2 19.7 0.58", "O 106 (In2Ga2) 3.20 -4.09 -4.19 -4.04 -4.29 0.81", "Ga 51 (4 O) 3.22 14.8 14.8 14.7 15.2 0.84", "Ga 68 (5 O) 3.23 -20.4 -19.5 -19.7 -20.2 0.61", "O 168 (Ga3) 3.36 4.70 4.57 4.26 4.78 0.16", "O 163 (InGa3) 3.40 -2.19 -2.00 -1.88 -2.13 0.85", "Ga 52 (4 O) 3.49 27.8 27.7 27.9 28.6 0.28", "O 122 (In2Ga2) 3.51 3.39 2.54 -2.37 2.64 0.96", "Ga 71 (6 O) 3.60 10.3 11.3 11.3 11.6 0.35", "Ga 16 (6 O) 3.74 8.2 -8.1 -8.2 -8.4 0.66", "Ga 48 (5 O) 3.88 21.0 20.7 21.1 21.3 0.84"]}, "run_times": ["r²SCAN ground state, with core levels and field gradients, in VASP, 2 runs (180 to 181 atoms): 622 to 710 s each on 16 vCPUs (Intel Xeon).", "LAK ground state, with core levels and field gradients, in VASP (181 atoms): 864 s on 16 vCPUs (Intel Xeon).", "HSE06 ground state, with core levels and field gradients, in VASP (181 atoms): 2,375 s on 16 vCPUs (Intel Xeon)."]}